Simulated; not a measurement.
{"material": "amorphous Mg₀.₉La₀.₁O₁.₀₅ on Ge", "family": "amorphous insulators on silicon, germanium and other cubic channels", "design": {"channel": "Ge", "host": "Mg", "guest": "La", "share": 0.1, "nitrogen": 0}, "what": "one periodic stack of amorphous Mg₀.₉La₀.₁O₁.₀₅ and Ge(001), with two interfaces", "formula": "La8Mg67Ge88O95", "method": "A stack is periodic, with two abrupt interfaces on Ge(001), and has no native oxide, interlayer, hydrogen or fixed charge. The insulator has just enough extra anions to take the electrons of the faces' cut bonds. The insulator was melted and quenched between the faces by the learned potential PET-MAD, with every mass set to 25 u, under restraints that keep the channel whole, its back bonds free of anions, the anions apart and the film unpolarised. Then r²SCAN relaxed it for up to about eight steps at one k-point, with the channel's inner planes held, and lined up the two sides by the potentials at their atoms. The insulator's edges are medians over 6 cells of the glass alone, which PET-MAD quenched and r²SCAN relaxed. They are from PBE0 with 1/ε∞ of exact exchange, in one snapshot of PET-MAD's zero-point and 300 K vibrations. The channel's edges are HSE06's at r²SCAN's lattice, with the valence edge raised as spin–orbit coupling raises r²SCAN's. The code is our DFT code, but for the channel's lattice and spin–orbit shift and the glass's ε∞, which are VASP's.", "check_against_measurements": {"summary": "This method failed its check, against internal photoemission from one group on 12 channels and photoemission from seven groups on silicon. Between channels, a change in the insulator's conduction edge over the channel's valence edge was 0.68 eV off (root mean square), where 0.5 was allowed and predicting no change gives 0.70. A change of insulator was 0.69 eV off for electrons, against 0.64, and 0.87 for holes, against 0.92. Without silica, both were about twice as far off as predicting no change. Against internal photoemission, the conduction edges of insulators other than silica lay 0.5 eV too low on silicon, on average, and 0.5 eV too high on germanium. Barriers for holes were 0.7 eV too high on average, and Al₂O₃'s and HfO₂'s on silicon 0.9 to 2.3 eV too high. Nine of the alloy channels weren't compared, SiGe among them. The channel's gap, which the barrier for electrons subtracts, is unchecked, as are the density, the permittivity and the bonds.", "properties": {}}, "caveats": ["The potential feels no long-range field, and it sets where the ions near the interface end up, and so the interface's dipole. Melting eight pairs again in r²SCAN moved their mean barriers by up to 0.7 eV, and the standard errors leave that out.", "A stack has a gap if r²SCAN gives it over 0.3 eV at its one k-point. The others are averaged in, and the mean is unsound if they are the majority.", "By our own rule, a cell is partly crystallised if its cations' strongest Bragg peak is over half a perfect crystal's. Glassy ones have 0.15 to 0.4 of it, and some lie between.", "The hybrid's gaps of these glasses can miss those of real films by about 2 eV either way. Silica's is 9.9 eV against a measured 8.9 (Afanas'ev and Stesmans, 2000)."], "this_stack": {"electron_barrier_ev": 2.615, "hole_barrier_ev": 2.382, "r2scan_gap_at_one_k_point_ev": 0.936}, "mean_of_all_stacks": {"electron_barrier_ev": 2.518, "hole_barrier_ev": 2.481, "percent_with_a_gap": 90.0}, "partly_crystallised": false, "strongest_bragg_peak_of_the_cations": 0.25, "mean_atom_of_the_channel_faces": {"bonds_to_insulator_anions": 2.062, "bonds_to_insulator_cations": 0.188, "bonds_along_the_face": 0.0, "share_with_under_four_bonds": 0.0}, "largest_force_left_ev_angstrom": 0.068, "quench_ps": 14.4, "structure_from_learned_potential": {"lattice_angstrom": [[11.361, 0.0, 0.0], [0.0, 11.361, 0.0], [0.0, 0.0, 32.777]], "sites_fractional": [["Ge", 0.0029, 0.9943, 0.4266], ["Ge", 0.2459, 0.2796, 0.4387], ["Ge", 0.9561, 0.4699, 0.4365], ["Ge", 0.2678, 0.7546, 0.4353], ["Ge", 0.4767, 0.9861, 0.431], ["Ge", 0.7612, 0.2499, 0.4245], ["Ge", 0.4863, 0.4639, 0.4418], ["Ge", 0.7628, 0.7914, 0.4337], ["Ge", 0.1158, 0.3854, 0.3915], ["Ge", 0.3596, 0.1332, 0.3943], ["Ge", 0.1338, 0.866, 0.3894], ["Ge", 0.382, 0.6115, 0.3951], ["Ge", 0.6163, 0.3704, 0.3904], ["Ge", 0.8862, 0.1268, 0.3839], ["Ge", 0.6226, 0.8859, 0.3872], ["Ge", 0.8611, 0.6253, 0.395], ["Ge", 0.0076, 0.2563, 0.345], ["Ge", 0.2503, 0.0007, 0.3474], ["Ge", 0.9968, 0.744, 0.3491], ["Ge", 0.2505, 0.5022, 0.3485], ["Ge", 0.4931, 0.2452, 0.3479], ["Ge", 0.7528, 0.0032, 0.3448], ["Ge", 0.4992, 0.7454, 0.3487], ["Ge", 0.7434, 0.4999, 0.3484], ["Ge", 0.125, 0.125, 0.3033], ["Ge", 0.375, 0.375, 0.3033], ["Ge", 0.125, 0.625, 0.3033], ["Ge", 0.375, 0.875, 0.3033], ["Ge", 0.625, 0.125, 0.3033], ["Ge", 0.875, 0.375, 0.3033], ["Ge", 0.625, 0.625, 0.3033], ["Ge", 0.875, 0.875, 0.3033], ["Ge", 0.0, 0.0, 0.26], ["Ge", 0.25, 0.25, 0.26], ["Ge", 0.0, 0.5, 0.26], ["Ge", 0.25, 0.75, 0.26], ["Ge", 0.5, 0.0, 0.26], ["Ge", 0.75, 0.25, 0.26], ["Ge", 0.5, 0.5, 0.26], ["Ge", 0.75, 0.75, 0.26], ["Ge", 0.125, 0.375, 0.2166], ["Ge", 0.375, 0.125, 0.2166], ["Ge", 0.125, 0.875, 0.2166], ["Ge", 0.375, 0.625, 0.2166], ["Ge", 0.625, 0.375, 0.2166], ["Ge", 0.875, 0.125, 0.2166], ["Ge", 0.625, 0.875, 0.2166], ["Ge", 0.875, 0.625, 0.2166], ["Ge", 0.0, 0.25, 0.1733], ["Ge", 0.25, 0.0, 0.1733], ["Ge", 0.0, 0.75, 0.1733], ["Ge", 0.25, 0.5, 0.1733], ["Ge", 0.5, 0.25, 0.1733], ["Ge", 0.75, 0.0, 0.1733], ["Ge", 0.5, 0.75, 0.1733], ["Ge", 0.75, 0.5, 0.1733], ["Ge", 0.125, 0.125, 0.13], ["Ge", 0.375, 0.375, 0.13], ["Ge", 0.125, 0.625, 0.13], ["Ge", 0.375, 0.875, 0.13], ["Ge", 0.625, 0.125, 0.13], ["Ge", 0.875, 0.375, 0.13], ["Ge", 0.625, 0.625, 0.13], ["Ge", 0.875, 0.875, 0.13], ["Ge", 0.0001, 0.9969, 0.084], ["Ge", 0.257, 0.2446, 0.0873], ["Ge", 0.0072, 0.4924, 0.0868], ["Ge", 0.2588, 0.7431, 0.087], ["Ge", 0.499, 0.9991, 0.0865], ["Ge", 0.7466, 0.255, 0.0848], ["Ge", 0.5035, 0.4978, 0.0832], ["Ge", 0.7582, 0.745, 0.0855], ["Ge", 0.1362, 0.3673, 0.0443], ["Ge", 0.365, 0.1124, 0.0416], ["Ge", 0.1357, 0.8622, 0.0441], ["Ge", 0.3837, 0.6282, 0.0393], ["Ge", 0.6258, 0.3745, 0.0367], ["Ge", 0.8746, 0.1344, 0.0413], ["Ge", 0.6321, 0.8769, 0.0459], ["Ge", 0.8909, 0.6187, 0.0427], ["Ge", 0.0368, 0.2209, 0.9994], ["Ge", 0.2453, 0.9788, 0.9944], ["Ge", 0.0428, 0.7161, 0.9989], ["Ge", 0.249, 0.5034, 0.9995], ["Ge", 0.5059, 0.2188, 0.9987], ["Ge", 0.7342, 0.0177, 0.0011], ["Ge", 0.4953, 0.7818, 0.9992], ["Ge", 0.777, 0.4929, 0.9972], ["O", 0.8558, 0.4006, 0.963], ["O", 0.2168, 0.3959, 0.6406], ["Mg", 0.6734, 0.0076, 0.4925], ["Mg", 0.8048, 0.2078, 0.5118], ["O", 0.5586, 0.7922, 0.9496], ["O", 0.7301, 0.8254, 0.4858], ["Mg", 0.4206, 0.8381, 0.5031], ["O", 0.9546, 0.2574, 0.5357], ["Mg", 0.2786, 0.5177, 0.6776], ["O", 0.5046, 0.5621, 0.905], ["O", 0.0099, 0.5122, 0.485], ["Mg", 0.6284, 0.4537, 0.6427], ["Mg", 0.8534, 0.2802, 0.5858], ["O", 0.0798, 0.2753, 0.9506], ["O", 0.7497, 0.1355, 0.9008], ["Mg", 0.1467, 0.8414, 0.7616], ["Mg", 0.4714, 0.6486, 0.5877], ["O", 0.7028, 0.4624, 0.7023], ["Mg", 0.4799, 0.2889, 0.814], ["O", 0.375, 0.9708, 0.8238], ["O", 0.8224, 0.0015, 0.8364], ["O", 0.9383, 0.3119, 0.8808], ["Mg", 0.735, 0.7751, 0.9473], ["O", 0.1186, 0.9109, 0.8188], ["Mg", 0.4074, 0.9572, 0.7638], ["Mg", 0.3178, 0.2126, 0.7516], ["La", 0.1869, 0.7809, 0.5549], ["Mg", 0.143, 0.8306, 0.6572], ["Mg", 0.9865, 0.3271, 0.8207], ["La", 0.0143, 0.4884, 0.9157], ["O", 0.1649, 0.2591, 0.4838], ["Mg", 0.0637, 0.374, 0.5156], ["La", 0.9341, 0.1448, 0.7472], ["O", 0.5335, 0.4867, 0.5785], ["O", 0.8479, 0.9577, 0.7473], ["O", 0.885, 0.6527, 0.713], ["Mg", 0.0546, 0.1808, 0.8952], ["Mg", 0.5261, 0.1562, 0.695], ["Mg", 0.0608, 0.6423, 0.7056], ["O", 0.9972, 0.6212, 0.588], ["Mg", 0.8197, 0.6756, 0.8555], ["Mg", 0.3684, 0.7904, 0.8273], ["Mg", 0.5485, 0.0048, 0.8339], ["O", 0.9971, 0.6597, 0.8709], ["O", 0.0486, 0.4676, 0.7024], ["O", 0.7862, 0.7232, 0.798], ["Mg", 0.8876, 0.8312, 0.7092], ["O", 0.0902, 0.6614, 0.7681], ["O", 0.5318, 0.7529, 0.5398], ["O", 0.2591, 0.0396, 0.7478], ["O", 0.3481, 0.9045, 0.5556], ["O", 0.4137, 0.4024, 0.8575], ["O", 0.1392, 0.4045, 0.8073], ["O", 0.5008, 0.9773, 0.7118], ["Mg", 0.1534, 0.5388, 0.6065], ["Mg", 0.8042, 0.9702, 0.8956], ["O", 0.4345, 0.233, 0.9497], ["Mg", 0.6574, 0.4578, 0.5373], ["O", 0.3947, 0.899, 0.9891], ["Mg", 0.5873, 0.1609, 0.9187], ["Mg", 0.5147, 0.8881, 0.5766], ["La", 0.3274, 0.0605, 0.6045], ["O", 0.576, 0.0459, 0.5838], ["O", 0.7112, 0.6155, 0.6364], ["O", 0.6211, 0.1147, 0.9793], ["O", 0.3265, 0.7944, 0.7615], ["O", 0.06, 0.8359, 0.7082], ["O", 0.7818, 0.5804, 0.5433], ["O", 0.7644, 0.8379, 0.5836], ["O", 0.2621, 0.7414, 0.4888], ["Mg", 0.2042, 0.0683, 0.8034], ["Mg", 0.7002, 0.7336, 0.5368], ["O", 0.8209, 0.265, 0.7957], ["O", 0.6304, 0.3425, 0.9207], ["Mg", 0.6568, 0.2354, 0.7667], ["Mg", 0.9983, 0.9614, 0.9542], ["Mg", 0.9894, 0.0072, 0.8376], ["Mg", 0.9127, 0.6306, 0.7714], ["Mg", 0.5399, 0.728, 0.8907], ["Mg", 0.3536, 0.1067, 0.8646], ["O", 0.2453, 0.6608, 0.8333], ["Mg", 0.9323, 0.7922, 0.5865], ["O", 0.1878, 0.6587, 0.6594], ["Mg", 0.7982, 0.2907, 0.919], ["O", 0.3859, 0.2638, 0.5844], ["O", 0.3164, 0.4287, 0.9591], ["O", 0.2792, 0.9332, 0.6586], ["O", 0.7277, 0.8365, 0.6852], ["O", 0.8909, 0.8853, 0.4384], ["Mg", 0.3999, 0.3252, 0.6427], ["O", 0.5091, 0.9901, 0.4835], ["O", 0.9144, 0.2651, 0.6947], ["Mg", 0.6097, 0.7333, 0.7847], ["O", 0.1512, 0.1156, 0.5692], ["Mg", 0.6744, 0.9657, 0.7239], ["O", 0.6987, 0.1427, 0.716], ["La", 0.4289, 0.8042, 0.6887], ["O", 0.131, 0.5943, 0.9768], ["O", 0.9943, 0.0084, 0.8977], ["O", 0.6048, 0.4132, 0.7981], ["O", 0.4896, 0.0361, 0.8932], ["O", 0.2983, 0.6152, 0.575], ["O", 0.857, 0.3512, 0.4527], ["O", 0.1848, 0.4777, 0.8861], ["Mg", 0.9452, 0.6159, 0.5278], ["Mg", 0.7628, 0.1616, 0.8413], ["Mg", 0.8376, 0.5526, 0.6028], ["O", 0.1629, 0.4117, 0.5603], ["O", 0.7333, 0.6054, 0.9619], ["O", 0.0873, 0.071, 0.9914], ["Mg", 0.751, 0.0165, 0.5833], ["O", 0.0465, 0.1535, 0.815], ["O", 0.8071, 0.0358, 0.5268], ["Mg", 0.6826, 0.7814, 0.6322], ["Mg", 0.7679, 0.2203, 0.664], ["Mg", 0.3341, 0.5725, 0.8767], ["Mg", 0.0887, 0.3068, 0.6785], ["Mg", 0.7771, 0.8936, 0.7964], ["O", 0.8086, 0.9382, 0.9609], ["O", 0.7035, 0.2921, 0.5515], ["Mg", 0.5546, 0.5156, 0.8447], ["O", 0.3706, 0.1727, 0.6691], ["O", 0.2266, 0.203, 0.888], ["O", 0.7274, 0.5297, 0.8639], ["Mg", 0.4053, 0.9131, 0.927], ["Mg", 0.0241, 0.0655, 0.6121], ["O", 0.0314, 0.0223, 0.4783], ["O", 0.4497, 0.4805, 0.6647], ["Mg", 0.4626, 0.3962, 0.9198], ["O", 0.3236, 0.2058, 0.813], ["O", 0.7077, 0.1607, 0.4638], ["O", 0.4856, 0.2574, 0.7469], ["O", 0.5427, 0.4863, 0.4904], ["La", 0.5162, 0.4734, 0.7329], ["O", 0.2978, 0.5071, 0.7375], ["O", 0.6049, 0.9091, 0.7861], ["Mg", 0.6668, 0.5108, 0.9177], ["O", 0.5106, 0.6815, 0.83], ["O", 0.9824, 0.7843, 0.5282], ["O", 0.5691, 0.6757, 0.73], ["Mg", 0.0791, 0.1401, 0.5174], ["O", 0.6004, 0.1647, 0.8209], ["Mg", 0.1803, 0.2751, 0.5979], ["O", 0.731, 0.7985, 0.8889], ["Mg", 0.5733, 0.2221, 0.5867], ["La", 0.1423, 0.8038, 0.8837], ["O", 0.2311, 0.9579, 0.9407], ["O", 0.361, 0.781, 0.8905], ["O", 0.8512, 0.1258, 0.615], ["O", 0.8363, 0.3983, 0.6279], ["Mg", 0.2299, 0.0885, 0.6904], ["O", 0.0107, 0.7884, 0.9527], ["O", 0.0547, 0.8891, 0.6091], ["Mg", 0.9041, 0.912, 0.5012], ["Mg", 0.2567, 0.2723, 0.9407], ["La", 0.3641, 0.4344, 0.5418], ["O", 0.1264, 0.1607, 0.6463], ["O", 0.5103, 0.785, 0.6242], ["Mg", 0.8762, 0.4388, 0.6897], ["Mg", 0.7184, 0.6446, 0.6977], ["O", 0.9239, 0.4966, 0.8079], ["O", 0.5975, 0.2708, 0.6444], ["O", 0.1634, 0.2512, 0.7288], ["Mg", 0.7697, 0.4322, 0.8158], ["O", 0.3601, 0.3753, 0.4591], ["Mg", 0.1484, 0.4157, 0.749], ["Mg", 0.2635, 0.6364, 0.7735], ["O", 0.3913, 0.8544, 0.4395], ["Mg", 0.0897, 0.5653, 0.8259], ["Mg", 0.2479, 0.3394, 0.8473]]}, "structure_after_r2scan": {"lattice_angstrom": [[11.361, 0.0, 0.0], [0.0, 11.361, 0.0], [0.0, 0.0, 32.777]], "sites_fractional": [["Ge", 0.999, 0.9937, 0.427], ["Ge", 0.2405, 0.2819, 0.4383], ["Ge", 0.9542, 0.472, 0.4363], ["Ge", 0.266, 0.7561, 0.4332], ["Ge", 0.4728, 0.986, 0.4302], ["Ge", 0.7595, 0.2511, 0.4239], ["Ge", 0.4819, 0.4634, 0.441], ["Ge", 0.7597, 0.793, 0.4328], ["Ge", 0.1128, 0.3868, 0.3912], ["Ge", 0.3558, 0.1338, 0.3948], ["Ge", 0.1303, 0.8684, 0.3892], ["Ge", 0.3793, 0.6117, 0.3946], ["Ge", 0.6137, 0.3697, 0.3902], ["Ge", 0.8853, 0.1279, 0.3843], ["Ge", 0.6204, 0.888, 0.3869], ["Ge", 0.858, 0.6258, 0.3954], ["Ge", 0.0069, 0.2558, 0.3445], ["Ge", 0.2496, 0.0005, 0.347], ["Ge", 0.9949, 0.744, 0.3487], ["Ge", 0.2497, 0.5012, 0.3476], ["Ge", 0.4913, 0.2439, 0.3475], ["Ge", 0.7532, 0.0029, 0.3445], ["Ge", 0.4983, 0.7455, 0.3481], ["Ge", 0.7426, 0.4992, 0.348], ["Ge", 0.125, 0.125, 0.3033], ["Ge", 0.375, 0.375, 0.3033], ["Ge", 0.125, 0.625, 0.3033], ["Ge", 0.375, 0.875, 0.3033], ["Ge", 0.625, 0.125, 0.3033], ["Ge", 0.875, 0.375, 0.3033], ["Ge", 0.625, 0.625, 0.3033], ["Ge", 0.875, 0.875, 0.3033], ["Ge", 0.0, 0.0, 0.26], ["Ge", 0.25, 0.25, 0.26], ["Ge", 0.0, 0.5, 0.26], ["Ge", 0.25, 0.75, 0.26], ["Ge", 0.5, 0.0, 0.26], ["Ge", 0.75, 0.25, 0.26], ["Ge", 0.5, 0.5, 0.26], ["Ge", 0.75, 0.75, 0.26], ["Ge", 0.125, 0.375, 0.2166], ["Ge", 0.375, 0.125, 0.2166], ["Ge", 0.125, 0.875, 0.2166], ["Ge", 0.375, 0.625, 0.2166], ["Ge", 0.625, 0.375, 0.2166], ["Ge", 0.875, 0.125, 0.2166], ["Ge", 0.625, 0.875, 0.2166], ["Ge", 0.875, 0.625, 0.2166], ["Ge", 0.0, 0.25, 0.1733], ["Ge", 0.25, 0.0, 0.1733], ["Ge", 0.0, 0.75, 0.1733], ["Ge", 0.25, 0.5, 0.1733], ["Ge", 0.5, 0.25, 0.1733], ["Ge", 0.75, 0.0, 0.1733], ["Ge", 0.5, 0.75, 0.1733], ["Ge", 0.75, 0.5, 0.1733], ["Ge", 0.125, 0.125, 0.13], ["Ge", 0.375, 0.375, 0.13], ["Ge", 0.125, 0.625, 0.13], ["Ge", 0.375, 0.875, 0.13], ["Ge", 0.625, 0.125, 0.13], ["Ge", 0.875, 0.375, 0.13], ["Ge", 0.625, 0.625, 0.13], ["Ge", 0.875, 0.875, 0.13], ["Ge", 0.9965, 0.0, 0.0843], ["Ge", 0.2531, 0.2487, 0.0876], ["Ge", 0.0032, 0.4968, 0.0873], ["Ge", 0.2561, 0.746, 0.0881], ["Ge", 0.4971, 0.0013, 0.0871], ["Ge", 0.7452, 0.2558, 0.0846], ["Ge", 0.5024, 0.4999, 0.0838], ["Ge", 0.7559, 0.7473, 0.086], ["Ge", 0.1316, 0.3733, 0.0451], ["Ge", 0.3659, 0.1194, 0.0427], ["Ge", 0.1316, 0.8662, 0.046], ["Ge", 0.3814, 0.6333, 0.0412], ["Ge", 0.6224, 0.3771, 0.0364], ["Ge", 0.8719, 0.1352, 0.0402], ["Ge", 0.6298, 0.8798, 0.0464], ["Ge", 0.8878, 0.6234, 0.0425], ["Ge", 0.0358, 0.2272, 0.0], ["Ge", 0.2468, 0.9849, 0.9993], ["Ge", 0.0412, 0.7226, 0.9991], ["Ge", 0.2469, 0.5094, 0.0028], ["Ge", 0.5004, 0.2249, 0.9976], ["Ge", 0.727, 0.0209, 0.0009], ["Ge", 0.4897, 0.7872, 0.0005], ["Ge", 0.7731, 0.497, 0.998], ["O", 0.855, 0.4049, 0.9648], ["O", 0.2069, 0.3965, 0.6423], ["Mg", 0.6696, 0.0068, 0.4906], ["Mg", 0.7967, 0.2064, 0.5126], ["O", 0.5458, 0.7895, 0.9503], ["O", 0.7247, 0.8231, 0.4849], ["Mg", 0.4158, 0.8366, 0.5018], ["O", 0.9465, 0.2579, 0.5358], ["Mg", 0.2693, 0.5193, 0.679], ["O", 0.4954, 0.5638, 0.9045], ["O", 0.0046, 0.5124, 0.4855], ["Mg", 0.6191, 0.4541, 0.6433], ["Mg", 0.8437, 0.2808, 0.5863], ["O", 0.0714, 0.2745, 0.9501], ["O", 0.746, 0.1409, 0.9021], ["Mg", 0.1442, 0.8584, 0.759], ["Mg", 0.4651, 0.6478, 0.5883], ["O", 0.6948, 0.466, 0.7027], ["Mg", 0.4709, 0.2899, 0.8123], ["O", 0.3756, 0.97, 0.8228], ["O", 0.8141, 0.0007, 0.8385], ["O", 0.9322, 0.3227, 0.8817], ["Mg", 0.7216, 0.7779, 0.9479], ["O", 0.1116, 0.9158, 0.8187], ["Mg", 0.3899, 0.9618, 0.7635], ["Mg", 0.3113, 0.2208, 0.7446], ["La", 0.1798, 0.7772, 0.5529], ["Mg", 0.1384, 0.8303, 0.6559], ["Mg", 0.976, 0.3329, 0.8214], ["La", 0.0118, 0.4869, 0.9167], ["O", 0.1596, 0.2603, 0.4835], ["Mg", 0.0571, 0.3743, 0.5162], ["La", 0.9234, 0.1515, 0.7469], ["O", 0.524, 0.4843, 0.5783], ["O", 0.8454, 0.9611, 0.7476], ["O", 0.8761, 0.6583, 0.7111], ["Mg", 0.0487, 0.1847, 0.8906], ["Mg", 0.5187, 0.1611, 0.6972], ["Mg", 0.0525, 0.646, 0.705], ["O", 0.9866, 0.6192, 0.5885], ["Mg", 0.8108, 0.6781, 0.8561], ["Mg", 0.3636, 0.7923, 0.8267], ["Mg", 0.5465, 0.0039, 0.8331], ["O", 0.9923, 0.6545, 0.871], ["O", 0.0396, 0.4708, 0.7034], ["O", 0.7807, 0.725, 0.7985], ["Mg", 0.8802, 0.8366, 0.708], ["O", 0.0799, 0.6639, 0.7676], ["O", 0.5249, 0.7526, 0.5394], ["O", 0.2333, 0.0294, 0.7472], ["O", 0.3397, 0.9052, 0.5535], ["O", 0.4081, 0.4012, 0.8569], ["O", 0.1296, 0.4141, 0.8115], ["O", 0.4905, 0.983, 0.7134], ["Mg", 0.1445, 0.5392, 0.6077], ["Mg", 0.8023, 0.9739, 0.8988], ["O", 0.4305, 0.2364, 0.9488], ["Mg", 0.6482, 0.4561, 0.5371], ["O", 0.3925, 0.9063, 0.9905], ["Mg", 0.5813, 0.163, 0.9184], ["Mg", 0.506, 0.8877, 0.5759], ["La", 0.3158, 0.0572, 0.6016], ["O", 0.5665, 0.0455, 0.5839], ["O", 0.6984, 0.6189, 0.636], ["O", 0.6134, 0.118, 0.98], ["O", 0.3189, 0.795, 0.7618], ["O", 0.0532, 0.8391, 0.7064], ["O", 0.772, 0.579, 0.5432], ["O", 0.7587, 0.838, 0.5832], ["O", 0.2566, 0.7409, 0.4864], ["Mg", 0.1853, 0.0879, 0.8008], ["Mg", 0.6929, 0.7334, 0.5365], ["O", 0.812, 0.2674, 0.7972], ["O", 0.6279, 0.349, 0.9238], ["Mg", 0.651, 0.2401, 0.7679], ["Mg", 0.0403, 0.9693, 0.9519], ["Mg", 0.981, 0.0087, 0.8384], ["Mg", 0.9, 0.6336, 0.769], ["Mg", 0.5277, 0.7313, 0.8907], ["Mg", 0.3494, 0.105, 0.8618], ["O", 0.2355, 0.6571, 0.8351], ["Mg", 0.9266, 0.7914, 0.5867], ["O", 0.1796, 0.6587, 0.6591], ["Mg", 0.7939, 0.2956, 0.9204], ["O", 0.3745, 0.2612, 0.5879], ["O", 0.3236, 0.4294, 0.9663], ["O", 0.2745, 0.9351, 0.6572], ["O", 0.7169, 0.8415, 0.6854], ["O", 0.8869, 0.886, 0.4387], ["Mg", 0.3884, 0.3249, 0.6461], ["O", 0.505, 0.9905, 0.4828], ["O", 0.9043, 0.269, 0.694], ["Mg", 0.6045, 0.7372, 0.785], ["O", 0.1429, 0.1186, 0.5693], ["Mg", 0.6657, 0.9692, 0.7257], ["O", 0.692, 0.1458, 0.7175], ["La", 0.4283, 0.8064, 0.6897], ["O", 0.1287, 0.5986, 0.9789], ["O", 0.9918, 0.0124, 0.8982], ["O", 0.598, 0.4166, 0.7981], ["O", 0.484, 0.0376, 0.8933], ["O", 0.291, 0.6153, 0.5746], ["O", 0.8552, 0.3537, 0.4512], ["O", 0.1958, 0.4503, 0.8967], ["Mg", 0.9355, 0.6139, 0.5281], ["Mg", 0.7548, 0.1618, 0.8423], ["Mg", 0.8246, 0.5536, 0.6029], ["O", 0.1558, 0.411, 0.5612], ["O", 0.7255, 0.6084, 0.9631], ["O", 0.0919, 0.0793, 0.9963], ["Mg", 0.7423, 0.0166, 0.583], ["O", 0.0352, 0.1615, 0.821], ["O", 0.7998, 0.0341, 0.5265], ["Mg", 0.6748, 0.7857, 0.6321], ["Mg", 0.757, 0.2231, 0.6647], ["Mg", 0.3254, 0.5607, 0.8765], ["Mg", 0.0813, 0.3078, 0.6805], ["Mg", 0.7757, 0.8954, 0.7965], ["O", 0.7881, 0.9374, 0.9608], ["O", 0.6935, 0.2898, 0.552], ["Mg", 0.5476, 0.5178, 0.8446], ["O", 0.3525, 0.188, 0.6812], ["O", 0.2227, 0.1988, 0.8867], ["O", 0.7206, 0.5313, 0.8639], ["Mg", 0.3964, 0.9199, 0.9277], ["Mg", 0.0155, 0.0663, 0.612], ["O", 0.0276, 0.0204, 0.4788], ["O", 0.4406, 0.4828, 0.6654], ["Mg", 0.4607, 0.3984, 0.9213], ["O", 0.3141, 0.2076, 0.8093], ["O", 0.707, 0.1612, 0.4633], ["O", 0.4823, 0.264, 0.7482], ["O", 0.538, 0.4857, 0.4895], ["La", 0.5083, 0.477, 0.7339], ["O", 0.2878, 0.5065, 0.739], ["O", 0.6066, 0.9115, 0.7855], ["Mg", 0.6599, 0.5173, 0.9179], ["O", 0.5037, 0.6844, 0.8299], ["O", 0.9751, 0.7815, 0.5279], ["O", 0.5618, 0.6799, 0.7304], ["Mg", 0.0721, 0.1416, 0.5172], ["O", 0.5923, 0.1671, 0.8221], ["Mg", 0.1726, 0.2766, 0.5997], ["O", 0.7218, 0.7965, 0.8898], ["Mg", 0.5635, 0.2217, 0.5881], ["La", 0.1391, 0.8038, 0.8805], ["O", 0.2207, 0.9592, 0.9458], ["O", 0.3513, 0.7914, 0.89], ["O", 0.8422, 0.1257, 0.6151], ["O", 0.8183, 0.3992, 0.628], ["Mg", 0.218, 0.079, 0.6895], ["O", 0.0124, 0.7962, 0.9533], ["O", 0.0511, 0.89, 0.6075], ["Mg", 0.8987, 0.9107, 0.5015], ["Mg", 0.2416, 0.3013, 0.9341], ["La", 0.3551, 0.4329, 0.5429], ["O", 0.1176, 0.1603, 0.6473], ["O", 0.5021, 0.7872, 0.6239], ["Mg", 0.8673, 0.4423, 0.6897], ["Mg", 0.7088, 0.6478, 0.6971], ["O", 0.9135, 0.4974, 0.8037], ["O", 0.5844, 0.2682, 0.6461], ["O", 0.1402, 0.2531, 0.7345], ["Mg", 0.7613, 0.4353, 0.8155], ["O", 0.3548, 0.3769, 0.4581], ["Mg", 0.1343, 0.4206, 0.7518], ["Mg", 0.2525, 0.6396, 0.7739], ["O", 0.3919, 0.852, 0.4383], ["Mg", 0.0703, 0.5743, 0.8222], ["Mg", 0.2428, 0.335, 0.8461]]}, "definitions": "The barrier for holes is the channel's valence edge less the insulator's, and that for electrons is the insulator's conduction edge less the channel's. By our own rule, the glass's valence edge passes over one filled level for every 20 anions, which in oxides usually puts it 0.2 to 0.7 eV under the highest, and with nitrogen can put it further. Its conduction edge passes over up to as many empty levels that are spread over fewer than ten atoms.", "run_times": ["r²SCAN and HSE06 on the channel's crystal in our DFT code (8 atoms): 44 s on 16 vCPUs (Intel Xeon).", "melt, quench and vibrations of the glass with PET-MAD, 6 runs (125 atoms): 1,093 to 1,283 s each on 4 vCPUs (Intel Xeon).", "r²SCAN relaxation of the glass in our DFT code, 6 runs (125 atoms): 181 to 916 s each on 16 vCPUs (AMD EPYC, Intel Xeon).", "levels of the glass in our DFT code, once with HSE06 and twice with dielectric-dependent PBE0, 6 runs (125 atoms): 374 to 967 s each on 16 vCPUs (AMD EPYC, Intel Xeon).", "melt and quench of the insulator on the channel with PET-MAD, 10 runs (258 atoms): 1,084 to 1,801 s each on 16 vCPUs (AMD EPYC).", "r²SCAN relaxation of the stack in our DFT code, 10 runs (258 atoms): 306 to 829 s each on 16 vCPUs (Intel Xeon)."]}